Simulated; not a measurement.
{"material": "amorphous SiO₂/largely crystalline HfO₂ with an oxide layer of 75% Sn and 25% Ga", "family": "dipole layers between amorphous silica and largely crystalline hafnia", "design": {"dopant": "Sn", "codopant": "Ga", "share": 25}, "added_cations_1e14_per_cm2": {"Ga": 1.81, "Sn": 5.44}, "method": "Learned potentials made this structure. NEP89 quenched the two films, and PET-MAD relaxed them, and then, with every mass set to 25 u, melted the middle of the stack at 5000 K, held it at 3200 K for 4.5 ps, cooled it to 1400 K in 9 ps and then to 100 K, and relaxed it. r²SCAN at 500 eV (PAW, Γ point, dipole correction) then relaxed it for up to 12 steps, towards 0.12 eV/Å. Atoms tagged 0 stayed where the potentials put them, and those tagged 2 moved as one body. The undoped stacks' and crystalline oxides' values were calculated beforehand in the DFT code, with the same PAW files. A threshold shift is the vacuum step of a blank, which is the same stack with a layer of HfO₂, less this stack's.", "check_against_measurements": "This method missed its check: for six elements, differences between mean shifts were 0.32 V off, where 0.25 was allowed and predicting no change gives 0.44. That supports a large change's direction, and not its size. The other quantities are unchecked. No measured shift was compared for Ga. No measured shift was compared for Sn.", "limits": "There is no silicon channel, gate metal or fixed charge, and the layer was put at the interface by hand. The potentials have no explicit long-range electrostatics. PET-MAD's energies favour large dipoles more than r²SCAN's do, so it probably exaggerates differences between layers. The slab's free faces can set its gap. The melt's height is fixed by an assumed volume for each oxide, which the added thickness mostly repeats.", "note": "This is one small glass. Its step scatters from glass to glass by 0.6 to 1.2 V, depending on the layer, so only the mean of many is a prediction. A state's shares are as the DFT code divides it among the atoms, and another division would give other shares.", "zero_of_the_shifts": "The blank only adds HfO₂ to HfO₂, which should shift nothing, yet its vacuum step lies 0.26 ± 0.05 V from that of the stack with no layer, for an unknown cause. So the zero of these shifts is unsure by about that much, and those from the blank were mostly more negative than the measured ones.", "threshold_shift_of_all_cells_V": {"mean": 0.114, "standard_error": 0.069, "cells": 120, "mean_from_the_stack_with_no_layer": 0.375}, "r2SCAN": {"vacuum_step_hafnia_less_silica_eV": -0.634, "slab_gap_eV": 2.307, "highest_filled_state_shares": {"Si": 0.0, "O": 0.94, "Hf": 0.04, "Ga": 0.02, "Sn": 0.0}, "lowest_empty_state_shares": {"Si": 0.03, "O": 0.58, "Hf": 0.03, "Ga": 0.01, "Sn": 0.34}, "threshold_shift_V": -0.906, "largest_force_left_eV_per_angstrom": 0.185, "dopants": {"Ga": {"effective_coordination_number": 4.29, "oxygen_bond_angstrom": 1.877, "share_of_its_oxygens_on_Si": 0.29, "share_of_its_oxygens_on_Hf": 0.86}, "Sn": {"effective_coordination_number": 4.71, "oxygen_bond_angstrom": 2.02, "share_of_its_oxygens_on_Si": 0.52, "share_of_its_oxygens_on_Hf": 0.48}}, "Si_O_Si_bridges": 40, "oxygens_on_one_Si": 16, "O_O_bonds": 0}, "structure_from_the_learned_potentials": {"cell_angstrom": [10.5, 10.5, 29.0], "elements": "Si O Si O O O O Si Si Si O Si Si O O O O O Si O O O Si Si O O Si O O Si Si O Si O O O O O Si O O Si O O O O O Si Si O O O O Si Si O O O O O O Si Si O O O O Si O Si O O O Hf Hf O Hf Hf O Hf Hf O O O O O O O O O Hf Hf Hf O O O O O O O Hf Hf Hf Hf O O O O Hf O O O Hf O O Hf O O O O O Hf O O O O O Hf O O O O Hf O Hf Hf Hf Hf O O O O O Hf O Ga O Ga O O Sn O O O Sn O O Sn O Sn O O O Sn Sn O O", "tags": "11111001000011011001110101010110000100111000010100101100000111001011101122211121121121111122211112121112121211111212221211212212111211111211122111111111111111111111111", "positions_angstrom": [[6.442, 6.965, 9.645], [0.205, 9.246, 12.108], [1.194, 2.576, 10.21], [4.332, 4.513, 14.287], [7.236, 0.491, 9.741], [4.228, 0.771, 5.952], [3.615, 0.023, 8.307], [10.174, 6.48, 10.048], [8.544, 1.323, 6.068], [1.654, 8.799, 6.573], [7.317, 7.693, 6.05], [6.32, 3.353, 6.105], [6.984, 5.937, 12.734], [7.476, 3.284, 9.983], [10.498, 6.438, 8.494], [6.8, 6.322, 11.144], [9.39, 5.114, 10.385], [3.289, 8.769, 6.404], [4.272, 9.977, 6.922], [6.621, 8.542, 9.866], [8.06, 9.578, 11.795], [6.216, 6.799, 13.903], [1.027, 1.058, 5.784], [6.028, 3.067, 9.178], [3.034, 5.487, 7.97], [5.006, 1.995, 9.808], [7.544, 6.204, 6.692], [9.275, 7.754, 10.414], [8.376, 9.32, 7.933], [5.449, 3.494, 13.598], [8.92, 3.593, 10.714], [3.107, 3.1, 7.079], [0.102, 6.146, 6.914], [7.594, 2.522, 5.52], [7.888, 10.376, 5.653], [10.073, 2.549, 10.201], [9.104, 5.886, 6.385], [1.35, 9.315, 8.114], [6.009, 9.247, 15.845], [9.735, 10.309, 9.875], [1.012, 6.682, 10.919], [2.081, 4.222, 7.614], [1.308, 1.248, 7.389], [0.946, 4.78, 6.606], [2.177, 1.953, 5.006], [5.924, 2.36, 14.593], [8.712, 1.345, 7.713], [6.779, 9.834, 10.811], [7.343, 9.203, 6.653], [6.665, 4.953, 6.112], [10.123, 0.406, 14.801], [1.139, 9.95, 5.526], [5.464, 10.248, 11.623], [4.015, 5.548, 9.296], [8.544, 0.18, 8.837], [5.803, 9.532, 7.044], [6.145, 2.661, 7.583], [0.892, 7.412, 6.264], [7.179, 6.339, 8.271], [9.058, 3.492, 12.337], [1.545, 3.656, 9.05], [2.31, 6.274, 11.774], [2.012, 0.276, 8.501], [4.918, 3.121, 5.268], [1.97, 2.805, 11.601], [10.025, 1.533, 5.424], [1.866, 1.083, 9.881], [9.495, 9.221, 11.084], [5.202, 4.455, 9.245], [3.613, 2.255, 5.779], [4.846, 6.925, 9.305], [5.028, 9.639, 14.582], [1.863, 9.613, 22.145], [8.869, 7.942, 23.276], [0.13, 5.505, 21.667], [9.0, 1.884, 19.125], [8.889, 2.558, 21.125], [8.339, 6.923, 15.43], [8.878, 4.516, 22.173], [3.554, 4.22, 18.606], [5.338, 7.285, 19.205], [7.12, 6.697, 23.404], [3.888, 8.666, 19.296], [7.237, 1.034, 20.794], [5.367, 1.55, 22.85], [10.095, 8.879, 19.558], [4.986, 5.759, 17.69], [3.521, 6.008, 19.714], [10.218, 5.671, 15.302], [6.799, 2.475, 17.327], [3.61, 0.214, 22.683], [7.111, 0.214, 22.694], [5.366, 7.95, 23.269], [1.719, 10.056, 19.349], [3.623, 3.578, 20.764], [3.113, 7.503, 12.44], [1.662, 5.225, 12.92], [3.622, 9.136, 23.986], [8.621, 10.272, 17.703], [8.87, 1.546, 22.866], [10.396, 0.292, 18.755], [1.405, 0.95, 15.861], [3.591, 0.098, 18.972], [3.63, 5.508, 21.666], [0.088, 3.66, 20.477], [1.869, 1.55, 22.848], [7.09, 5.945, 19.582], [1.858, 7.043, 21.469], [6.894, 4.431, 17.897], [3.415, 1.042, 20.843], [6.938, 8.494, 19.235], [2.055, 2.798, 19.059], [1.863, 2.622, 21.12], [5.38, 4.522, 22.163], [0.555, 9.977, 16.998], [0.109, 0.212, 22.693], [5.36, 7.042, 21.463], [3.619, 6.695, 23.406], [1.961, 9.59, 14.616], [0.115, 9.132, 23.994], [8.876, 4.417, 18.055], [7.186, 0.938, 18.529], [7.109, 9.135, 23.994], [0.796, 3.191, 14.386], [1.879, 4.52, 22.164], [0.12, 6.691, 23.412], [7.212, 3.536, 20.778], [7.135, 5.506, 21.665], [0.374, 1.985, 17.255], [4.165, 3.407, 16.89], [5.276, 1.19, 19.21], [5.368, 9.615, 22.134], [4.792, 1.757, 16.162], [0.101, 6.298, 19.74], [0.165, 3.656, 18.337], [8.69, 7.441, 19.283], [5.442, 2.6, 20.952], [1.866, 7.945, 23.274], [3.264, 5.442, 10.749], [5.961, 0.05, 16.834], [0.185, 1.115, 20.854], [8.872, 7.039, 21.468], [8.863, 9.609, 22.148], [1.504, 7.969, 19.572], [1.654, 7.582, 17.708], [0.272, 9.435, 13.866], [5.461, 7.916, 16.574], [9.349, 9.699, 16.105], [2.889, 0.117, 12.275], [9.974, 8.21, 15.018], [3.491, 9.16, 13.455], [7.574, 8.922, 15.423], [6.94, 5.411, 16.03], [6.543, 4.372, 12.832], [4.118, 1.205, 11.294], [1.618, 4.784, 17.46], [5.426, 3.792, 19.191], [4.981, 6.12, 15.642], [3.065, 1.862, 14.82], [2.576, 3.339, 13.503], [3.188, 0.645, 17.06], [3.069, 6.677, 15.273], [8.831, 7.187, 17.307], [1.392, 6.364, 16.259], [10.141, 4.613, 13.562], [4.389, 2.83, 12.499], [8.557, 6.03, 13.341]]}, "structure_after_r2SCAN": {"cell_angstrom": [10.5, 10.5, 29.0], "elements": "Si O Si O O O O Si Si Si O Si Si O O O O O Si O O O Si Si O O Si O O Si Si O Si O O O O O Si O O Si O O O O O Si Si O O O O Si Si O O O O O O Si Si O O O O Si O Si O O O Hf Hf O Hf Hf O Hf Hf O O O O O O O O O Hf Hf Hf O O O O O O O Hf Hf Hf Hf O O O O Hf O O O Hf O O Hf O O O O O Hf O O O O O Hf O O O O Hf O Hf Hf Hf Hf O O O O O Hf O Ga O Ga O O Sn O O O Sn O O Sn O Sn O O O Sn Sn O O", "tags": "11111001000011011001110101010110000100111000010100101100000111001011101122211121121121111122211112121112121211111212221211212212111211111211122111111111111111111111111", "positions_angstrom": [[6.362, 6.99, 9.575], [0.164, 9.015, 12.032], [1.02, 2.566, 10.119], [3.978, 4.596, 13.991], [7.259, 0.487, 9.75], [4.228, 0.771, 5.952], [3.615, 0.023, 8.307], [10.042, 6.399, 10.005], [8.544, 1.323, 6.068], [1.654, 8.799, 6.573], [7.317, 7.693, 6.05], [6.32, 3.353, 6.105], [6.742, 5.868, 12.566], [7.338, 3.24, 9.943], [10.498, 6.438, 8.494], [6.678, 6.259, 11.002], [9.264, 5.033, 10.31], [3.289, 8.769, 6.404], [4.272, 9.977, 6.922], [6.509, 8.565, 9.851], [8.073, 9.502, 11.754], [5.983, 6.764, 13.702], [1.027, 1.058, 5.784], [5.914, 3.024, 9.162], [3.034, 5.487, 7.97], [4.924, 1.902, 9.735], [7.544, 6.204, 6.692], [9.13, 7.677, 10.315], [8.376, 9.32, 7.933], [5.112, 3.51, 13.419], [8.785, 3.512, 10.613], [3.107, 3.1, 7.079], [0.102, 6.146, 6.914], [7.594, 2.522, 5.52], [7.888, 10.376, 5.653], [9.899, 2.488, 9.999], [9.104, 5.886, 6.385], [1.35, 9.315, 8.114], [5.696, 9.271, 15.5], [9.745, 10.245, 9.846], [0.851, 6.604, 10.892], [2.081, 4.222, 7.614], [1.308, 1.248, 7.389], [0.946, 4.78, 6.606], [2.177, 1.953, 5.006], [5.501, 2.411, 14.482], [8.712, 1.345, 7.713], [6.789, 9.831, 10.809], [7.343, 9.203, 6.653], [6.665, 4.953, 6.112], [9.644, 0.341, 14.47], [1.139, 9.95, 5.526], [5.573, 10.336, 11.687], [3.946, 5.529, 9.328], [8.544, 0.18, 8.837], [5.803, 9.532, 7.044], [6.145, 2.661, 7.583], [0.892, 7.412, 6.264], [7.179, 6.339, 8.271], [8.862, 3.363, 12.228], [1.47, 3.658, 9.009], [2.122, 6.189, 11.75], [2.012, 0.276, 8.501], [4.918, 3.121, 5.268], [1.491, 2.896, 11.593], [10.025, 1.533, 5.424], [1.82, 1.131, 9.847], [9.466, 9.112, 10.995], [5.088, 4.402, 9.279], [3.613, 2.255, 5.779], [4.768, 6.909, 9.264], [4.734, 9.605, 14.236], [1.215, 9.717, 21.821], [8.221, 8.046, 22.951], [-0.518, 5.609, 21.343], [8.317, 1.871, 18.862], [8.249, 2.669, 20.791], [7.821, 6.842, 15.214], [8.23, 4.62, 21.848], [2.932, 4.382, 18.268], [4.739, 7.4, 18.944], [6.472, 6.801, 23.079], [3.3, 8.782, 18.98], [6.518, 1.122, 20.483], [4.719, 1.654, 22.525], [9.489, 9.011, 19.281], [4.394, 5.9, 17.421], [2.898, 6.146, 19.403], [9.681, 5.517, 15.234], [6.223, 2.5, 17.125], [2.962, 0.318, 22.358], [6.463, 0.318, 22.37], [4.718, 8.054, 22.944], [1.101, 10.186, 19.097], [2.97, 3.702, 20.448], [2.957, 7.41, 12.356], [1.386, 5.208, 12.923], [2.973, 9.24, 23.661], [8.087, 10.297, 17.407], [8.222, 1.65, 22.541], [9.805, 0.435, 18.46], [0.896, 1.146, 15.576], [2.955, 0.196, 18.693], [2.982, 5.613, 21.341], [-0.552, 3.776, 20.14], [1.22, 1.654, 22.523], [6.474, 6.084, 19.281], [1.21, 7.147, 21.144], [6.321, 4.453, 17.689], [2.833, 1.189, 20.523], [6.32, 8.68, 18.955], [1.429, 2.968, 18.731], [1.215, 2.748, 20.809], [4.732, 4.626, 21.838], [0.045, 10.163, 16.72], [-0.54, 0.316, 22.368], [4.712, 7.146, 21.139], [2.971, 6.799, 23.082], [1.605, 9.716, 14.477], [-0.533, 9.236, 23.67], [8.278, 4.452, 17.855], [6.592, 0.875, 18.29], [6.461, 9.239, 23.67], [0.478, 3.075, 14.312], [1.231, 4.624, 21.84], [-0.528, 6.795, 23.088], [6.574, 3.645, 20.412], [6.486, 5.61, 21.341], [-0.226, 2.163, 16.946], [3.638, 3.579, 16.557], [4.635, 1.296, 18.754], [4.72, 9.719, 21.809], [4.357, 1.852, 16.061], [-0.523, 6.412, 19.413], [-0.352, 3.879, 17.973], [8.076, 7.598, 19.014], [4.782, 2.708, 20.623], [1.217, 8.049, 22.95], [3.134, 5.391, 10.745], [5.527, 0.038, 16.508], [-0.441, 1.246, 20.544], [8.224, 7.143, 21.143], [8.215, 9.713, 21.824], [0.886, 8.101, 19.29], [1.078, 7.785, 17.434], [-0.052, 9.354, 13.757], [5.216, 7.896, 16.196], [8.893, 9.733, 15.848], [2.8, -0.109, 11.944], [9.802, 8.036, 14.948], [3.079, 9.072, 13.378], [7.28, 8.95, 15.068], [6.427, 5.363, 15.814], [6.26, 4.317, 12.657], [4.123, 1.081, 11.261], [1.108, 5.032, 17.131], [4.767, 3.902, 18.9], [4.493, 6.148, 15.399], [2.726, 1.833, 14.568], [2.267, 3.335, 13.37], [2.614, 0.817, 16.813], [2.621, 6.892, 15.062], [8.256, 7.236, 17.066], [0.801, 6.666, 15.917], [9.818, 4.503, 13.503], [4.092, 2.797, 12.312], [8.288, 5.944, 13.18]]}, "run_times": ["melt and quench of 2 cells with the learned potential PET-MAD, 64 runs (167 atoms): 2,105 to 6,058 s each on 4 vCPUs (AMD EPYC, Intel Xeon).", "r²SCAN relaxation, 128 runs (167 atoms): 113 to 1,350 s each on 16 vCPUs (AMD EPYC, Intel Xeon).", "HSE06 single point, 4 runs (167 atoms): 551 to 1,048 s each on 16 vCPUs (Intel Xeon)."]}